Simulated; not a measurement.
{"formula": "Be2SiO4", "space_group": "R-3", "property": "relaxed structure and ground state", "method": {"name": "r²SCAN", "program": "ABINIT 10.8.3", "in_general": "The crystal is relaxed with density functional theory in ABINIT, a plane-wave PAW code, using r²SCAN, a meta-GGA functional, with spin. DFT starts from a learned potential's guess (PET-MAD or PET-OMat) where that lies near the starting structure, and from the starting structure too where the guess goes far. A few collinear magnetic orders are tried wherever a moment survives, and the relaxation keeps the starting symmetry unless such an order lowers it. All this is at 0 K, for perfectly ordered crystals, without zero-point energy, spin–orbit coupling, a Hubbard U or long-range dispersion forces. ABINIT's PAW files are the JTH set, which was made with PBE.", "caveats": ["With this program's PAW files, the formation energies of some oxides, nitrides and fluorides lay 0.04 to 0.07 eV per atom from another program's in tests."]}, "values": {"volume_Å3_per_atom": 8.79, "density_g_per_cm3": 2.97, "formation_energy_eV_per_atom": -3.024, "band_gap_eV": 6.73, "least_direct_gap_eV": 6.77, "magnetic_order": "none"}, "structure": {"cell": {"a": 12.458, "c": 8.237}, "sites": [["Be", "18f", 0.0156, 0.2101, 0.4156], ["Be", "18f", 0.0173, 0.2116, 0.0844], ["Si", "18f", 0.0158, 0.2115, 0.7499], ["O", "18f", -0.0002, 0.6668, 0.5835], ["O", "18f", 0.0865, 0.2088, 0.5852], ["O", "18f", 0.0884, 0.2097, 0.2497], ["O", "18f", 0.0874, 0.2097, 0.9148]], "relaxed_in": "r²SCAN", "starting_structure": "a measured one from the Crystallography Open Database", "before_relaxation": {"space_group": "R-3", "cell": {"a": 12.472, "c": 8.251}, "sites": [["Be", "18f", 0.0159, 0.2102, 0.4156], ["Be", "18f", 0.0178, 0.2119, 0.0846], ["Si", "18f", 0.016, 0.2116, 0.7499], ["O", "18f", 0.0001, 0.6672, 0.5834], ["O", "18f", 0.0866, 0.2089, 0.5849], ["O", "18f", 0.0885, 0.2097, 0.2497], ["O", "18f", 0.0878, 0.2101, 0.915]]}}, "measured": ["Measured at an unlisted temperature: a = 12.472 Å and c = 8.251 Å (Downs and Gibbs, American Mineralogist 72, 769, 1987; COD 9001088). The relaxed volume is 0.4% smaller. In the measured cell, the relaxed fractional coordinates put every atom within 0.01 Å of its measured place."], "notes_on_the_results": {"notes": ["Relaxed Be₂SiO₄: space group R-3, 42 atoms in the primitive cell, 8.79 Å³ per atom, 2.97 g/cm³", "Neighbours: Be1 and Be2 have 4 O at 1.63 to 1.66 Å [BeO₄ tetrahedron, angles 108 to 114°]. Si has 4 O at 1.63 Å [SiO₄ tetrahedron]. O1, O2, O3 and O4 have 1 Si at 1.63 Å and 2 Be at 1.63 to 1.66 Å. The shortest Be–Be distance is 2.73 Å, Be–Si 2.75 Å and Si–Si 3.72 Å.", "Formation energy: −3.024 eV per atom, from hcp Be (space group P6_3/mmc), Si (space group Fd-3m) and O₂ molecules.", "Magnetism: no moments survive from a start with parallel spins.", "Band gap (r²SCAN): 6.73 eV, indirect, from a point near k = (0, 0, 0.39) to Γ. At their nearest, the two edges' k-points lie 0.30 Å⁻¹ apart. The least direct gap is 6.77 eV, at Γ. Here k is in the reciprocal axes of the conventional cell."]}, "run_times": {"this_calculation": ["The learned potential PET-MAD, first guess at the structure, which DFT may not use (42 atoms): 22 s on 4 vCPUs (AMD EPYC).", "ABINIT, r²SCAN single point, 2 runs (42 atoms): 7.8 min (4×4×4 k-mesh) and 7.8 min (3×3×3 k-mesh, spin-polarised, light settings) on 16 vCPUs (AMD EPYC).", "The learned potential PET-OMat, finite-difference Hessian to precondition DFT's relaxation (42 atoms): 11 s on 4 vCPUs (AMD EPYC).", "ABINIT, r²SCAN relaxation (42 atoms, 3×3×3 k-mesh, 2 steps): 40 min on 16 vCPUs (AMD EPYC).", "ABINIT, r²SCAN single point with band energies (42 atoms, 3×3×3 k-mesh, bands at 68 k-points): 13 min on 16 vCPUs (AMD EPYC).", "Together these used 18 vCPU-hours."]}}